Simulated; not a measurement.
{"formula": "AlThSbO6", "space_group": "P312", "property": "relaxed structure and formation energy", "method": {"name": "r²SCAN", "program": "our DFT code", "known_error": "On oxides and halides in our tests, it missed measured formation enthalpies by 0.07 eV per atom and volumes by 1% on average. Its competing phases and elements may have used any of our builds. Put on one zero, their energies agreed within 0.13 meV per atom in nine of ten, but about one magnetic run in fifty ended in another state."}, "notes": ["A learned potential took the relaxation's first steps, and DFT finished it. No distortion of lower symmetry was looked for, except any that an order of spins or orbitals brings, so the crystal may be unstable against one.", "The values with spin–orbit coupling rest on a further run, with no atom moved. All the others leave it out. In our tests on ThN and ThTe, the coupling raised the formation energy by 0.01 eV per atom in our DFT code, but by 0.06 and 0.03 in VASP.", "The hull is built from a list of measured and predicted phases of these elements, in the same method. Most of those were relaxed by a learned potential and then loosely by DFT, which in a few left the potential's cell as it was.", "In our tests the cohesive energies of Th to Cm missed by up to 1 eV per atom.", "The formation energy is relative to fcc Al, fcc Th, rhombohedral Sb and O₂ molecules.", "Our list of phases has no other structure of this formula, so none was compared.", "Thorium has no stable isotope, so this crystal is radioactive.", "The gap in r²SCAN is typically 20 to 30% too narrow, by our tests."], "values": {"formation_energy_eV_per_atom": -2.919, "energy_above_hull_meV_per_atom": 22, "cohesive_energy_eV_per_atom": 6.15, "band_gap_eV": 4.55, "gap_is_direct": false, "least_direct_gap_eV": 4.84, "density_g_per_cm3": 7.0, "volume_Å3_per_atom": 12.56, "magnetic_order": "none", "formation_energy_with_spin_orbit_eV_per_atom": -2.915, "band_gap_with_spin_orbit_eV": 4.52, "least_direct_gap_with_spin_orbit_eV": 4.75, "dimensions_of_bonding": 3, "is_polar": false, "nearest_neighbours_Å": {"Al–O": 1.92, "Sb–O": 1.98, "Th–O": 2.35}, "neighbours": {"Al": "6 O at 1.92 Å [AlO₆ octahedron, angles 84 to 94°]", "Th": "6 O at 2.35 Å [ThO₆ octahedron, angles 87 to 95°]", "Sb": "6 O at 1.98 Å [SbO₆ octahedron, angles 81 to 94°]", "O": "1 Al at 1.92 Å, 1 Sb at 1.98 Å (Al–O–Sb 98°) and 1 Th at 2.35 Å"}, "shortest_distances_of_other_pairs_Å": {"Al–Sb": 2.94, "Al–Th": 3.87, "Th–Sb": 3.87}, "lowest_mixture_of_other_formulas": [{"formula": "AlSbO4", "space_group": "I4_1md", "share_of_atoms": 0.667, "formation_energy_eV_per_atom": -2.314, "structure_is_from": "OQMD"}, {"formula": "ThO2", "space_group": "Fm-3m", "share_of_atoms": 0.333, "formation_energy_eV_per_atom": -4.194, "structure_is_from": "the Materials Project"}], "energy_above_that_mixture_meV_per_atom": 22}, "structure": {"cell": {"a": 5.091, "c": 5.036}, "sites": [["Al", "1a", 0, 0, 0], ["Th", "1d", "1/3", "2/3", 0.5], ["Sb", "1e", "2/3", "1/3", 0], ["O", "6l", 0.3241, 0.0276, 0.2145]], "relaxed_in": "r²SCAN", "before_relaxation": {"source": "a calculated one, made by putting other elements into a structure from the Materials Project or the Crystallography Open Database and relaxing it with the learned potential PET-OMat", "space_group": "P312", "cell": {"a": 5.142, "c": 5.058}, "sites": [["Al", "1a", 0, 0, 0], ["Th", "1d", "1/3", "2/3", 0.5], ["Sb", "1e", "2/3", "1/3", 0], ["O", "6l", 0.3231, 0.0256, 0.216]]}}, "notes_on_the_results": {"notes": ["Through its 6 O, Al shares edges with 3 Sb, and corners with 6 Th. Through its 6 O, Th shares corners with 6 Al and 6 Sb. Through its 6 O, Sb shares edges with 3 Al, and corners with 6 Th.", "No moments survive from a start with parallel spins.", "The band gap is indirect, from a point near k = (0.25, 0, 0) to Γ. The least direct gap lies at a point near k = (0.08, 0, 0). Here k is in the reciprocal axes of the conventional cell."]}, "run_times": {"relaxation_and_ground_state": ["The learned potential PET-MAD, first guess at the structure, which DFT may not use (9 atoms): 12 s on 4 vCPUs (Intel Xeon).", "Our DFT code, r²SCAN single point, 3 runs (9 atoms): from 7 s (4×4×4 k-mesh) to 11 s (96 k-points, spin-polarised) on 4 vCPUs, summing to 26 s.", "Our DFT code, r²SCAN relaxation (9 atoms, 96 k-points, 4 steps): 12 s on 4 vCPUs (Intel Xeon Platinum 8375C).", "Our DFT code, r²SCAN single point with band energies, 2 runs (9 atoms, 96 k-points): 9 s (bands at 27 k-points) and 16 s (bands at 65 k-points) on 4 vCPUs (Intel Xeon).", "Our DFT code, r²SCAN+SOC single point with band energies (9 atoms, 4×4×4 k-mesh, bands at 12 k-points): 25 s on 4 vCPUs (Intel Xeon).", "Together these used 6.7 vCPU-minutes."]}}